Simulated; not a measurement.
{"formula": "C18H17BrOTi", "space_group": "P-1", "property": "Bader charges", "method": {"name": "r²SCAN+rVV10, with Bader's analysis of the density", "program": "our DFT code", "known_error": "In our tests on over 100 crystals, our DFT code's and VASP's mean charges of an element differed by 0.01 e in the median, and by about 0.3 e at most, in perchlorates, where our DFT code's match a calculation with all the electrons."}, "notes": ["Sites are numbered by element in the order of the structure's list, and are given only where an element's atoms differ by 0.05 e or more.", "A Bader charge is not an oxidation state: in a salt it's usually smaller, and in an alloy it also counts how the atoms share the space.", "Our own script averages the atoms' charges, and gives any maximum of the density on a bond between two like atoms of a non-metal or metalloid to those atoms.", "The remaining notes are on the crystal's structure and ground state.", "In a crystal of molecules, the gap in r²SCAN+rVV10 was typically 35 to 45% narrower than by G₀W₀ in our tests."], "values": {"mean_charges_e": {"Ti": 1.76, "H": 0.07, "C": -0.06, "O": -1.18, "Br": -0.68}, "charges_of_unlike_sites_e": {"H1": 0.06, "H2": 0.09, "H3": 0.09, "H4": 0.08, "H5": 0.08, "H6": 0.05, "H7": 0.1, "H8": 0.1, "H9": 0.1, "H10": 0.02, "H11": 0.11, "H12": 0.07, "H13": 0.05, "H14": 0.09, "H15": 0.07, "H16": 0.09, "H17": 0.03, "C1": -0.15, "C2": -0.17, "C3": 0.63, "C4": -0.04, "C5": -0.16, "C6": -0.14, "C7": -0.17, "C8": -0.01, "C9": -0.15, "C10": -0.02, "C11": -0.2, "C12": -0.18, "C13": -0.16, "C14": -0.16, "C15": -0.05, "C16": -0.01, "C17": -0.02, "C18": -0.02}, "mean_basin_volumes_Å3": {"Ti": 8.8, "H": 6.5, "C": 10.6, "O": 16.4, "Br": 37.5}}, "structure": {"cell": {"a": 7.611, "b": 9.703, "c": 10.986, "alpha": 80.65, "beta": 68.13, "gamma": 89.34}, "sites": [["Ti", "2i", 0.0864, 0.2146, 0.1533], ["H", "2i", -0.0272, 0.6107, 0.3425], ["H", "2i", 0.0202, 0.3276, 0.8938], ["H", "2i", 0.1681, 0.0599, 0.7354], ["H", "2i", 0.1875, 0.8906, 0.5644], ["H", "2i", 0.1699, 0.1755, 0.41], ["H", "2i", 0.1418, 0.7756, 0.4161], ["H", "2i", 0.1911, 0.5127, 0.9739], ["H", "2i", 0.1901, 0.0824, 0.9091], ["H", "2i", 0.1963, 0.9118, 0.1196], ["H", "2i", 0.3624, 0.2711, 0.5924], ["H", "2i", 0.407, 0.0616, 0.2099], ["H", "2i", 0.3874, 0.4898, 0.657], ["H", "2i", 0.424, 0.7491, 0.5395], ["H", "2i", 0.4707, 0.3834, 0.0365], ["H", "2i", 0.4748, 0.1238, 0.9887], ["H", "2i", 0.4487, 0.3493, 0.264], ["H", "2i", 0.5154, 0.1386, 0.6154], ["C", "2i", 0.0481, 0.0146, 0.7239], ["C", "2i", 0.0586, 0.9246, 0.6329], ["C", "2i", 0.1068, 0.375, 0.2487], ["C", "2i", 0.1131, 0.5899, 0.3428], ["C", "2i", 0.1287, 0.114, 0.3505], ["C", "2i", 0.1394, 0.3087, 0.9235], ["C", "2i", 0.1438, 0.9714, 0.1999], ["C", "2i", 0.1997, 0.4693, 0.2984], ["C", "2i", 0.2277, 0.4054, 0.9672], ["C", "2i", 0.2072, 0.6808, 0.3852], ["C", "2i", 0.2275, 0.1796, 0.9315], ["C", "2i", 0.2542, 0.051, 0.2459], ["C", "2i", 0.3768, 0.2002, 0.9751], ["C", "2i", 0.3744, 0.3379, 0.0008], ["C", "2i", 0.3797, 0.4414, 0.2997], ["C", "2i", 0.3882, 0.6538, 0.3864], ["C", "2i", 0.4718, 0.5323, 0.3443], ["C", "2i", 0.5104, 0.2462, 0.5685], ["O", "2i", 0.0571, 0.6165, 0.7486], ["Br", "2i", 0.2575, 0.8073, 0.8657]], "relaxed_in": "r²SCAN+rVV10", "starting_structure": "a measured one from the Crystallography Open Database"}, "ground_state": {"method": "r²SCAN+rVV10", "program": "our DFT code", "energy_above_hull_meV_per_atom": 202, "magnetic_order": "none"}, "notes_on_the_results": {"notes": ["The remaining notes are on the crystal's structure and ground state.", "Its volume ends 6% smaller than in the measured structure from which it began. The calculation leaves out thermal and zero-point expansion."]}, "run_times": {"this_property": ["Our DFT code, r²SCAN+rVV10 single point with Bader charges (76 atoms, 60 k-points): 49 s on 16 vCPUs (Intel Xeon)."]}}